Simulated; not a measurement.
{"film": "amorphous In–Ga–Zn oxide (In:Ga:Zn = 1:1:2)", "defect": "one added H", "series": "Added H atoms in amorphous In–Ga–Zn oxide (In:Ga:Zn = 1:1:2), from site to site", "method": "Plane-wave PAW DFT in our DFT code, at the one k-point (¼, ¼, ¼) and at the film's own fixed lattice. r²SCAN found the structures, with the middle of a smooth cutoff at 330 eV in the searches and then at 540 eV. HSE06, DD-PBE0 and HISS are single points at those structures, at 510 eV. DD-PBE0 has 1/ε∞ = 0.28 of exact exchange, by the film's calculated ε∞, and HISS is a double range-separated hybrid. An even number of electrons was relaxed without spin, and then tested for a lower magnetic state in r²SCAN, but in the hybrids only at saddles with a narrow gap. \"HSE06, relaxed\" is no single point, but has each structure converged again in HSE06. At each charge DFT relaxed starting structures about the site, and for a full shell that stayed there a learned potential proposed more. The lowest form at the site was taken, which needn't be the lowest in the cell. Where hops were searched, it then settled, step by step, into any lower minimum that it reaches with its electrons kept, either over less than 0.2 eV or, if that minimum is no hop away, by a way no higher than its lowest hop. Values are for the settled form unless they say otherwise. H was searched throughout one sphere, of radius 3.5 Å about an O, so its forms lie at different places. At +1 it's a hydroxyl. At −1 it was searched as H⁻ on metal, and separately as a hydroxyl beside two electrons that metals trap within 4.2 Å of the H, and a level takes the lower of those in each method unless it says otherwise. That second search mostly began by drawing two metals together as the O between them made way. It had no learned potential, hops or settling, so how fast its form arises is unknown, and charge 0 wasn't started from it. A hop moves an O or H by over 1.5 Å to another site, or changes what an H is bonded to. It keeps any trapped electrons at every minimum and saddle on its way, and in r²SCAN has a barrier back of at least 0.15 eV. Its barrier is r²SCAN's highest saddle over the start, with no zero-point energy or correction for images. Where it has several, those within 0.1 eV of that one were tested too, and some lower ones, as where its prefactor is large. Its rate adds the waiting time over any of them that lengthens the wait by a quarter or more in some method. An untested one may still be the slowest. A rate is along that one way, and counts no time in any minimum but the start. A hop's end may fall further. A single hop may be undone, so these aren't the activation energies of diffusion. Climbing-image nudged elastic bands (NEBs) ran towards the likeliest neighbouring minima. A saddle was sought at each hump, and any that converged was relaxed down both sides, until saddles, or NEBs with no hump, joined the two ends, or a few rounds had run. The lowest hops found are given, with each sort of end in turn. Rates are from harmonic transition-state theory with quantum modes and no thermal expansion, times Skodje and Truhlar's tunnelling factor for a parabolic barrier. A prefactor is one saddle's rate divided by exp(−barrier/kT), so it includes the zero-point energy, which the barrier leaves out. Every method's rate has r²SCAN's prefactor, in which any other mode within 15 cm⁻¹ of zero counts as 15. The modes are the whole cell's, at the lower cutoff. Structures and charges are r²SCAN's. In, Ga and Zn count as bonded to O within 2.65, 2.35 and 2.5 Å, and to H within 2.45, 2.2 and 2.25. A bond to O is broken or made if it passes that by 0.15 Å on both sides. Coordinates are in Å from the O, the vacant site, the H or the middle of two H.", "film's_making": "The film is modelled by 8 cubic, periodic and stoichiometric cells of 162 atoms, with no surface and no hydrogen of their own. A learned potential cooled each from a melt, at 30 K/ps from 1,900 to 700 K, at no pressure. Most compositions were cooled more slowly, but those like this one then tend to crystallise. r²SCAN relaxed the cells to zero pressure, though a cube keeps a shear stress of about 1 GPa, and aged them: it put a vacancy (neutral, and +2) or a proton at each O, or a hydride beside each metal atom, relaxed, undid that and relaxed again, and kept any form that was over 0.04 eV lower with no O–O or metal–metal bond. A wider search can still find lower ones. A sputtered or ALD film isn't made so, and its structure may differ.", "known_errors": "At 34 sites r²SCAN's search was repeated with twice the effort and another seed. Of their 50 lowest barriers, 37 stayed within 0.05 eV. The rest moved by a median of 24%, and three several-fold, mostly as the defect began in another form. At the full cutoff and with opposite finite differences, 12 hops' r²SCAN prefactors moved by 0.08 of a decade (root mean square; 20%), but the harmonic approximation itself wasn't tested. Converged again in cells eight times as large, in r²SCAN at the lower cutoff, 61 barriers moved by 0.10 eV (root mean square; 12% of their mean), and most where the defect rearranges the film widely. Nine more had saddles whose filled level lay over r²SCAN's conduction edge or within 0.3 eV of it, and at least four of those ionised. Even with their electrons kept at the defect, the nine fell by 25% on average (17% in HSE06 at those structures), and two by over 75%. At the same structures, 31 r²SCAN barriers differed in VASP by 0.05 eV (root mean square; 6%). Against the RPA at the same structures, 36 barriers of defects with H were on average 12% lower in r²SCAN, and 7 to 8% in HSE06 and DD-PBE0, while HISS's scattered by 12%. For 24 of bare vacancies, the root mean square difference was 5% in HSE06 and DD-PBE0, 10% in r²SCAN and 14% in HISS. ", "lab_check": "We found no measurement of single hops in a film, or of H⁻'s, so only H⁺'s long-range diffusion was tested. For H⁺ in crystalline In₂O₃, HSE06's diffusivity at 450 °C was 6 times the measured one, within our bar of 30 times, but its activation energy was 44% (0.21 eV) too high, which misses our bar of 25%. In amorphous InGaZnO₄, HSE06's diffusivity (a geometric mean of eight cells) was off from four measured ones by a factor of 12 (from the logarithms' root mean square), within the bar of 30, being about 12 times too low at 100 °C and 19 times too high at 400. Its activation energy was 54% (0.44 eV) over the slope through those four, which misses the bar of 25%, and the other methods' were 46 to 68% over. The search was widened after the first comparison, in which HSE06 had a factor of 14 and 61%. The four are from one study, by way of a later paper's figure, of films rich in H whose ratio we took to be 1:1:1, and don't lie on one line: deuterium's slope up to 200 °C is 0.89 eV, and H's from 300 °C is 1.29. In crystalline ZnO, where we set no bar as measured slopes disagree, HSE06's diffusivity at 300 °C was about 85 times two measured ones, which traps may lower. Models of films' anneals and transistors' drift that were built on like calculations have missed their tests against measurements.", "cell": {"atoms": "In18 Ga18 Zn36 O90", "side_Å": 12.91, "film's_density_g/cm³": 5.67}, "site": "cell 7, site 108, an O that was chosen at random, apart from its cell's others, but its defect then led to a lower form of the cell, in which it needn't be a typical one", "charges": [{"charge": "+1", "start": {"hydrogen_is": "a hydroxyl", "hydrogen": [{"nearest_O_Å": 0.97, "next_O_Å": 2.43, "between_those_O_Å": 3.25, "nearest_O's_metals": "In at 2.18 Å (6 O), In at 2.19 Å (6 O)", "Bader_charge_e": 0.58}]}, "search": "10 relaxations at neighbouring places, 53 NEBs and 61 saddles, after pooling with another search in this cell", "hops": [{"hop": "the proton moves to another O", "saddles_on_the_way": 3, "H_moves_Å": [2.47], "film's_change": {"furthest_move": "Zn by 1.19 Å", "move_over_0.5_Å": "3 Zn and 2 O", "bonds_broken": "1 Ga–O and 3 Zn–O", "bonds_made": "5 Zn–O"}, "saddle": {"its_unstable_mode_moves_most": "H", "hydrogen": [{"nearest_O_Å": 1.199, "next_O_Å": 1.31, "between_those_O_Å": 2.5, "nearest_O's_metals": "Zn at 1.94 Å (4 O), Zn at 1.99 Å (4 O), In at 2.24 Å (5 O)", "Bader_charge_e": 0.61}], "atoms_within_3.5_Å_of_the_moving_H_xyz": "H 0.00 0.00 0.00; O -0.43 0.72 0.85; O 0.53 -0.78 -0.91; O 1.81 1.60 -0.48; Zn -1.51 -0.53 1.87; Zn -0.14 -2.61 -0.40; In 0.79 0.97 -2.35; In 1.50 1.59 1.60; Zn -1.35 2.40 0.29; In 2.69 -0.60 -0.47; O -1.13 -2.29 1.22; O 2.43 -0.33 1.64; O -0.95 2.21 -2.00; O -2.71 -0.68 -1.51; Zn -2.62 1.22 -1.97", "imaginary_wavenumber_cm⁻¹": 958}, "end": {"hydrogen_is": "a hydroxyl", "hydrogen": [{"nearest_O_Å": 0.969, "next_O_Å": 2.59, "between_those_O_Å": 3.0, "nearest_O's_metals": "Zn at 1.97 Å (4 O), Zn at 2.19 Å (5 O), In at 2.29 Å (5 O)", "Bader_charge_e": 0.58}]}, "end_over_the_start_eV": {"r²SCAN": 0.61, "HSE06": 0.54, "DD-PBE0": 0.53, "HISS": 0.47, "HSE06, relaxed": 0.54}, "barrier_eV": {"r²SCAN": 0.78, "HSE06": 0.74, "DD-PBE0": 0.76, "HISS": 0.77, "HSE06, relaxed": 0.75}, "barrier's_range_across_methods": {"eV": 0.04, "percent_of_their_mean": 5}, "zero-point_change_eV": -0.12, "other_saddles_that_slow_it": [{"over_r²SCAN's_highest_eV": {"r²SCAN": -0.14, "HSE06": -0.16, "DD-PBE0": -0.19, "HISS": -0.27}, "imaginary_wavenumber_cm⁻¹": 33, "zero-point_change_eV": 0.0, "prefactor_THz": {"100 °C": 9.4, "250 °C": 10.0, "400 °C": 11.0}}], "rates": {"100 °C": {"prefactor_THz": 310.0, "log10_of_the_rate_per_second": {"r²SCAN": 3.7, "HSE06": 4.4, "DD-PBE0": 4.1, "HISS": 4.1, "HSE06, relaxed": 4.3}, "range_in_decades": 0.6, "H's_rate_over_D's": 2.3}, "250 °C": {"prefactor_THz": 110.0, "log10_of_the_rate_per_second": {"r²SCAN": 6.3, "HSE06": 6.8, "DD-PBE0": 6.6, "HISS": 6.6, "HSE06, relaxed": 6.7}, "range_in_decades": 0.5, "H's_rate_over_D's": 1.9}, "400 °C": {"prefactor_THz": 66.0, "log10_of_the_rate_per_second": {"r²SCAN": 7.7, "HSE06": 8.1, "DD-PBE0": 8.0, "HISS": 8.0, "HSE06, relaxed": 8.1}, "range_in_decades": 0.4, "H's_rate_over_D's": 1.7}}, "notes": ["Its rates, and H's over D's (in r²SCAN), count the other saddle given too, while the barrier and the prefactor beside them are those of r²SCAN's highest alone. A height over it is from single points at both saddles, as the search left them, with spin tested only at a narrow gap. Relaxed HSE06 takes HSE06's."]}, {"hop": "the proton moves to another O", "saddles_on_the_way": 1, "H_moves_Å": [1.78], "film's_change": {"furthest_move": "Zn by 1.13 Å", "move_over_0.5_Å": "2 Zn and 1 O", "bonds_broken": "2 Zn–O", "bonds_made": "3 Zn–O"}, "saddle": {"its_unstable_mode_moves_most": "H", "hydrogen": [{"nearest_O_Å": 1.229, "next_O_Å": 1.26, "between_those_O_Å": 2.49, "nearest_O's_metals": "Ga at 1.85 Å (4 O), Zn at 2.00 Å (4 O)", "Bader_charge_e": 0.61}], "atoms_within_3.5_Å_of_the_moving_H_xyz": "H 0.00 0.00 0.00; O -1.21 0.14 -0.16; O 1.24 -0.21 0.01; Zn 0.84 -2.04 0.91; Ga -1.68 -0.96 -1.57; Zn -1.62 2.08 -0.47; In 1.68 1.79 -1.12; O -0.17 -1.44 2.44; O -0.12 -1.72 -2.27; Zn 0.40 0.21 3.09; O -0.03 2.96 -0.99; In 3.34 0.14 0.84", "imaginary_wavenumber_cm⁻¹": 1052}, "end": {"hydrogen_is": "a hydroxyl", "hydrogen": [{"nearest_O_Å": 0.992, "next_O_Å": 1.83, "between_those_O_Å": 2.78, "nearest_O's_metals": "Ga at 1.91 Å (4 O), Zn at 2.12 Å (4 O), Zn at 2.26 Å (5 O)", "Bader_charge_e": 0.62}]}, "end_over_the_start_eV": {"r²SCAN": 0.61, "HSE06": 0.62, "DD-PBE0": 0.64, "HISS": 0.7, "HSE06, relaxed": 0.62}, "barrier_eV": {"r²SCAN": 0.92, "HSE06": 0.98, "DD-PBE0": 1.01, "HISS": 1.1, "HSE06, relaxed": 0.98}, "barrier's_range_across_methods": {"eV": 0.18, "percent_of_their_mean": 18}, "zero-point_change_eV": -0.16, "rates": {"100 °C": {"prefactor_THz": 9300.0, "log10_of_the_rate_per_second": {"r²SCAN": 3.5, "HSE06": 2.8, "DD-PBE0": 2.3, "HISS": 1.1, "HSE06, relaxed": 2.7}, "range_in_decades": 2.4, "H's_rate_over_D's": 5.5}, "250 °C": {"prefactor_THz": 2100.0, "log10_of_the_rate_per_second": {"r²SCAN": 6.4, "HSE06": 5.9, "DD-PBE0": 5.6, "HISS": 4.7, "HSE06, relaxed": 5.9}, "range_in_decades": 1.7, "H's_rate_over_D's": 3.4}, "400 °C": {"prefactor_THz": 990.0, "log10_of_the_rate_per_second": {"r²SCAN": 8.1, "HSE06": 7.7, "DD-PBE0": 7.4, "HISS": 6.8, "HSE06, relaxed": 7.7}, "range_in_decades": 1.3, "H's_rate_over_D's": 2.6}}}, {"hop": "the proton moves to another O", "saddles_on_the_way": 1, "H_moves_Å": [5.17], "film's_change": {"furthest_move": "O by 1.14 Å", "move_over_0.5_Å": "2 O, 1 Zn and 1 In", "bonds_broken": "2 In–O and 1 Zn–O", "bonds_made": "2 In–O"}, "saddle": {"its_unstable_mode_moves_most": "H", "hydrogen": [{"nearest_O_Å": 0.998, "next_O_Å": 1.83, "between_those_O_Å": 2.73, "nearest_O's_metals": "Zn at 1.99 Å (4 O), In at 2.18 Å (5 O), Zn at 2.39 Å (5 O)", "Bader_charge_e": 0.6}], "atoms_within_3.5_Å_of_the_moving_H_xyz": "H 0.00 0.00 0.00; O -0.12 -0.55 -0.83; O -0.74 0.95 1.38; In -2.07 0.40 -0.97; Zn 0.59 -2.27 -0.14; Zn 2.08 1.61 -0.18; O 2.91 0.04 -0.81; Zn 0.33 -0.20 -3.15; O 1.96 2.01 1.65; O -2.08 2.45 -0.71; O -3.21 -0.67 0.43; O 1.26 -2.57 1.66; O -1.15 -3.08 0.57; In 0.39 1.13 3.12; O -1.18 1.21 -2.90; In -1.36 2.92 1.24", "imaginary_wavenumber_cm⁻¹": 47}, "end": {"hydrogen_is": "a hydroxyl", "hydrogen": [{"nearest_O_Å": 1.002, "next_O_Å": 1.68, "between_those_O_Å": 2.67, "nearest_O's_metals": "Zn at 1.98 Å (4 O), In at 2.17 Å (5 O), Zn at 2.20 Å (5 O)", "Bader_charge_e": 0.62}]}, "end_over_the_start_eV": {"r²SCAN": 0.79, "HSE06": 0.75, "DD-PBE0": 0.74, "HISS": 0.69, "HSE06, relaxed": 0.75}, "barrier_eV": {"r²SCAN": 1.09, "HSE06": 1.08, "DD-PBE0": 1.09, "HISS": 1.13}, "barrier's_range_across_methods": {"eV": 0.05, "percent_of_their_mean": 4}, "zero-point_change_eV": 0.01, "rates": {"100 °C": {"prefactor_THz": 3.2, "log10_of_the_rate_per_second": {"r²SCAN": -2.2, "HSE06": -2.1, "DD-PBE0": -2.2, "HISS": -2.8}, "range_in_decades": 0.6, "H's_rate_over_D's": 1.1}, "250 °C": {"prefactor_THz": 3.2, "log10_of_the_rate_per_second": {"r²SCAN": 2.0, "HSE06": 2.1, "DD-PBE0": 2.0, "HISS": 1.6}, "range_in_decades": 0.5, "H's_rate_over_D's": 1.1}, "400 °C": {"prefactor_THz": 3.1, "log10_of_the_rate_per_second": {"r²SCAN": 4.3, "HSE06": 4.4, "DD-PBE0": 4.4, "HISS": 4.0}, "range_in_decades": 0.4, "H's_rate_over_D's": 1.1}}, "notes": ["At the saddle, a run in relaxed HSE06 failed."]}]}, {"charge": "−1", "start": {"hydrogen_is": "H on metal", "hydrogen": [{"nearest_O_Å": 2.361, "its_metals": "Zn at 1.61 Å (3 O), Ga at 1.76 Å (4 O)", "Bader_charge_e": -0.46}]}, "search": "22 relaxations at neighbouring places, 26 NEBs and 20 saddles", "ionising": "It can give electrons to the conduction band, as it becomes a hydroxyl. In r²SCAN the lowest such way found has its top 1.09 eV over the start. That is only an upper bound, and has no rate, since the band lies well over its true edge at this k-point.", "hops": [{"hop": "H moves among the metals", "saddles_on_the_way": 3, "at_the_highest": "a rearrangement on the way", "H_moves_Å": [2.1], "film's_change": {"furthest_move": "O by 1.99 Å", "move_over_0.5_Å": "9 O, 3 Zn and 1 In", "bonds_broken": "2 In–O and 5 Zn–O", "bonds_made": "2 In–O and 6 Zn–O"}, "saddle": {"its_unstable_mode_moves_most": "In", "hydrogen": [{"nearest_O_Å": 2.375, "its_metals": "Zn at 1.62 Å (3 O), Ga at 1.76 Å (4 O)", "Bader_charge_e": -0.46}], "moving_O's_metals": "Ga at 1.83 Å (4 O), Zn at 2.00 Å (4 O), In at 2.13 Å (5 O)", "atoms_within_3.5_Å_of_the_moving_O_xyz": "O 0.00 0.00 0.00; Ga 1.07 0.95 -1.15; Zn -1.83 0.52 0.60; In -0.09 -2.09 0.37; O -2.14 -1.50 0.73; O 2.22 1.66 0.17; O 0.15 2.01 -2.31; O 0.91 -2.51 -1.51; O 0.32 -0.19 3.08; O 2.42 0.07 -2.09; In 1.91 0.90 2.45; O -1.96 1.50 2.29", "imaginary_wavenumber_cm⁻¹": 63}, "end": {"hydrogen_is": "H on metal", "hydrogen": [{"nearest_O_Å": 2.614, "its_metals": "Zn at 1.72 Å (3 O), In at 1.88 Å (5 O)", "Bader_charge_e": -0.43}]}, "end_over_the_start_eV": {"r²SCAN": -0.54, "HSE06": -0.43, "DD-PBE0": -0.41, "HISS": -0.31, "HSE06, relaxed": -0.46}, "barrier_eV": {"r²SCAN": 0.25, "HSE06": 0.23, "DD-PBE0": 0.23, "HISS": 0.21, "HSE06, relaxed": 0.23}, "barrier's_range_across_methods": {"eV": 0.04, "percent_of_their_mean": 19}, "zero-point_change_eV": 0.0, "rates": {"100 °C": {"prefactor_THz": 2.7, "log10_of_the_rate_per_second": {"r²SCAN": 9.1, "HSE06": 9.3, "DD-PBE0": 9.4, "HISS": 9.6, "HSE06, relaxed": 9.3}, "range_in_decades": 0.6, "H's_rate_over_D's": 1.0}, "250 °C": {"prefactor_THz": 2.8, "log10_of_the_rate_per_second": {"r²SCAN": 10.1, "HSE06": 10.2, "DD-PBE0": 10.3, "HISS": 10.5, "HSE06, relaxed": 10.3}, "range_in_decades": 0.4, "H's_rate_over_D's": 1.0}, "400 °C": {"prefactor_THz": 2.9, "log10_of_the_rate_per_second": {"r²SCAN": 10.6, "HSE06": 10.7, "DD-PBE0": 10.8, "HISS": 10.9, "HSE06, relaxed": 10.8}, "range_in_decades": 0.3, "H's_rate_over_D's": 1.0}}}, {"hop": "H moves among the metals", "saddles_on_the_way": 4, "H_moves_Å": [2.45], "film's_change": {"furthest_move": "O by 1.56 Å", "move_over_0.5_Å": "7 O, 5 Zn and 1 In", "bonds_broken": "4 In–O and 6 Zn–O", "bonds_made": "3 In–O and 5 Zn–O"}, "saddle": {"its_unstable_mode_moves_most": "H", "hydrogen": [{"nearest_O_Å": 2.209, "its_metals": "Zn at 1.58 Å (3 O), Zn at 1.82 Å (4 O)", "Bader_charge_e": -0.41}], "atoms_within_3.5_Å_of_the_moving_H_xyz": "H 0.00 0.00 0.00; Zn 1.19 -0.99 -0.33; Zn -1.01 0.93 1.19; O -2.20 0.04 -0.15; Ga -1.61 0.39 -1.84; O 0.86 1.08 2.05; O 0.05 0.69 -2.57; O 0.85 -2.05 1.48; O 2.64 0.08 -0.97; Ga 0.70 -0.64 2.68; O -1.21 -0.75 2.62; In -1.43 -2.50 1.44; O 1.33 -2.43 -1.76; Zn 2.05 0.74 -2.70", "imaginary_wavenumber_cm⁻¹": 62}, "end": {"hydrogen_is": "H on metal", "hydrogen": [{"nearest_O_Å": 2.377, "its_metals": "Zn at 1.55 Å (3 O), In at 2.33 Å (5 O)", "Bader_charge_e": -0.41}]}, "end_over_the_start_eV": {"r²SCAN": 0.18, "HSE06": 0.15, "DD-PBE0": 0.14, "HISS": 0.15, "HSE06, relaxed": 0.14}, "barrier_eV": {"r²SCAN": 0.47, "HSE06": 0.45, "DD-PBE0": 0.46, "HISS": 0.52, "HSE06, relaxed": 0.45}, "barrier's_range_across_methods": {"eV": 0.07, "percent_of_their_mean": 15}, "zero-point_change_eV": -0.01, "rates": {"100 °C": {"prefactor_THz": 5.2, "log10_of_the_rate_per_second": {"r²SCAN": 6.4, "HSE06": 6.6, "DD-PBE0": 6.5, "HISS": 5.7, "HSE06, relaxed": 6.6}, "range_in_decades": 1.0, "H's_rate_over_D's": 1.0}, "250 °C": {"prefactor_THz": 5.2, "log10_of_the_rate_per_second": {"r²SCAN": 8.2, "HSE06": 8.4, "DD-PBE0": 8.3, "HISS": 7.7, "HSE06, relaxed": 8.4}, "range_in_decades": 0.7, "H's_rate_over_D's": 1.0}, "400 °C": {"prefactor_THz": 5.2, "log10_of_the_rate_per_second": {"r²SCAN": 9.2, "HSE06": 9.3, "DD-PBE0": 9.3, "HISS": 8.8, "HSE06, relaxed": 9.3}, "range_in_decades": 0.5, "H's_rate_over_D's": 1.0}}}]}], "note_on_the_runs": "A run of rough relaxations has up to four, with the time of all and the steps of the longest.", "run_times": ["rough r²SCAN relaxations of a search, in our DFT code, 35 runs (163 atoms): 63 to 618 s each on 8 vCPUs (AMD EPYC).", "rough r²SCAN bands, with their saddles and descents, in our DFT code, 232 runs (163 atoms): 117 to 2,799 s each on 8 vCPUs (AMD EPYC, AMD EPYC 9755, Intel Xeon).", "a rough r²SCAN saddle and its descents, in our DFT code, 4 runs (163 atoms): 349 to 644 s each on 4 vCPUs (AMD EPYC 9755).", "r²SCAN saddle search and single point, in our DFT code, 6 runs (163 atoms): 160 to 1,244 s each on 8 vCPUs (AMD EPYC, AMD EPYC 9755, Intel Xeon).", "single points in HSE06, DD-PBE0, HISS, with the search for lower states, in our DFT code, 8 runs (163 atoms): 38 to 54 s each on one H100.", "HSE06 saddle search and single point, in our DFT code, 4 runs (163 atoms): 30 to 42 s each on one H100.", "r²SCAN relaxation and single point, in our DFT code, 5 runs (163 atoms): 135 to 335 s each on 8 vCPUs (AMD EPYC, AMD EPYC 9755, Intel Xeon).", "HSE06 relaxation and single point, in our DFT code, 4 runs (163 atoms): 22 to 26 s each on one H100.", "the whole cell's rough r²SCAN force constants, by finite differences, in our DFT code, 2 runs (163 atoms): 178 to 189 s each on one H200.", "the whole cell's rough r²SCAN force constants, by finite differences, in our DFT code, 8 runs (163 atoms): 167 to 216 s each on one H100.", "single points in HSE06, DD-PBE0, HISS, with the search for lower states, in our DFT code, 2 runs (163 atoms): 38 to 57 s each on one H200.", "HSE06 relaxation and single point, in our DFT code (163 atoms): 20 s on one H200.", "rough r²SCAN relaxations of a search, in our DFT code, 6 runs (163 atoms): 502 to 1,313 s each on 4 vCPUs (AMD EPYC, Intel Xeon).", "single points in r²SCAN, HSE06, DD-PBE0, HISS, with the search for lower states, in our DFT code, 5 runs (163 atoms): 42 to 79 s each on one H100."]}